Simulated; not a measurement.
{"formula": "NiSnF6", "space_group": "R-3", "property": "orbital make-up of the electronic states", "method": {"name": "r²SCAN+U (U = 2.4 eV on Ni), with Löwdin's projections of the states", "program": "our DFT code", "known_error": "In our tests on eleven compounds of Cr to Ni, VASP's U, which acts on other orbitals than our DFT code's, gave the d states 1 to 9 points more of the valence edge, in one made the lowest empty state another band's, and moved the d states' centre up by up to 0.4 eV and the anion's p down by up to 0.6 in the five where those were compared, while another choice of orbitals often changes a share by 10 to 60% of itself."}, "notes": ["Our DFT code projects the states on free atoms' orbitals, made orthogonal by Löwdin's method, and our own script averages over energy, so counts and shares are approximate.", "A shell's centre is the mean energy of the middle 80% of its filled states, over all its element's atoms, and its marks are the means around their 10% and 90% points. Its count includes its share of the bonds, so a formally empty shell has one too.", "What a shell has below the lowest energy that is counted, as in the 2s bands of N, O and F, is left out, so its count can be short.", "Energies are from the valence-band top, and states are counted down to −12 eV, or −17 for Sn 5s. A shell may have gaps between its marks, so its centre is a mean and needn't be a level. Weight in a distant band can pull a mark far out, and the centre too.", "The U lowers the filled states of the shell that it acts on and raises the empty ones, so these figures depend on its size.", "The shares of the highest filled and the lowest empty state are means over any states that are degenerate with them. Those within 0.3 eV can differ, since a flatter band nearby can outweigh that state.", "The rest of the states lies in shells that aren't named, such as most elements' outer s, or in no orbital, as between the atoms. At the lowest empty state it is so large that the named shells are a poor description. Most metals' empty p shells aren't projected on, so their neighbours' counts and shares take in part of that weight.", "These states are calculated without spin–orbit coupling, which would split Sn 5p.", "The remaining notes are on the crystal's structure and ground state.", "In our tests on five chlorides and bromides, the gap in r²SCAN with a U was up to 1.5 eV too narrow. We have tested no fluoride, whose gap may be several eV too narrow.", "r²SCAN+U can choose the wrong magnetic order, or give one to a crystal that really has none."], "values": {"filled_shells": {"Ni 3d": {"electrons_per_atom": 8.1, "centre_eV": -1.29, "lower_mark_eV": -4.2, "upper_mark_eV": 0.0}, "Sn 5s": {"electrons_per_atom": 0.5, "centre_eV": -6.8, "lower_mark_eV": -6.9, "upper_mark_eV": -4.9}, "Sn 5p": {"electrons_per_atom": 0.6, "centre_eV": -4.25, "lower_mark_eV": -5.2, "upper_mark_eV": -2.2}, "F 2p": {"electrons_per_atom": 5.6, "centre_eV": -2.72, "lower_mark_eV": -5.0, "upper_mark_eV": -1.3}}, "shares_within_0.3_eV_of_the_valence_band_top_percent": {"Ni 3d": 79, "F 2p": 20}, "shares_within_0.3_eV_of_the_conduction_band_bottom_percent": {"Sn 5s": 46, "F 2p": 15, "Sn 5p": 1, "the rest": 38}, "shares_of_the_highest_filled_state_percent": {"Ni 3d": 75, "F 2p": 25}, "shares_of_the_lowest_empty_state_percent": {"Sn 5s": 45, "F 2p": 14, "the rest": 41}}, "structure": {"cell": {"a": 5.085, "c": 13.86}, "sites": [["Ni", "3a", 0, 0, 0], ["Sn", "3b", 0, 0, 0.5], ["F", "18f", 0.002, 0.3673, 0.2492]], "relaxed_in": "r²SCAN+U (U = 2.4 eV on Ni)", "starting_structure": "a calculated one from the Materials Project"}, "ground_state": {"method": "r²SCAN+U", "program": "our DFT code", "energy_above_hull_meV_per_atom": 0, "magnetic_order": "antiferromagnetic"}, "run_times": {"this_property": ["Our DFT code, r²SCAN+U single point with density of states (16 atoms, 6×6×6 k-mesh, 13×13×13 k-mesh for the density of states, spin-polarised): 27 s on 16 vCPUs (AMD EPYC)."]}}